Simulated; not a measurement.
{"formula": "P2Se", "space_group": "P2_1/m", "property": "band gap", "method": {"name": "HSE06, without phonons or spin–orbit coupling, but for the values that name the coupling", "program": "dft"}, "notes": ["HSE06's band edges were sought on its k-mesh, at points where the ground state's bands lie at or near their edges, and where its own levels pointed to a narrower gap. So a place that symmetry doesn't fix is usually taken from those bands, and is only rough.", "Coordinates of k are in the reciprocal axes of the conventional cell."], "structure": {"cell": {"a": 5.28, "b": 3.391, "c": 7.475, "beta": 107.5}, "sites": [["P", "2e", 0.0317, 0.25, 0.1048], ["P", "2e", 0.6186, 0.25, 0.133], ["Se", "2e", 0.311, 0.25, 0.6459]], "relaxed_in": "r²SCAN+rVV10", "starting_structure": "a calculated one from the Alexandria database"}, "values": {"band_gap_eV": 0.64, "gap_type": "indirect", "valence_top_at": "zone-boundary point k = (0.5, 0, −0.5)", "conduction_bottom_at": "near k = (0.43, 0.1, 0.19)", "least_direct_gap_eV": 0.87, "least_direct_gap_at": "zone-boundary point k = (0.5, 0, −0.5)", "band_gap_with_spin_orbit_eV": 0.64}, "ground_state": {"method": "r²SCAN+rVV10", "program": "dft", "energy_above_hull_meV_per_atom": 38, "band_gap_eV": 0.31, "magnetic_order": "none"}, "notes_on_the_results": {"notes": ["Spin–orbit coupling doesn't change the gap in r²SCAN on this structure, and so is taken not to change HSE06's."], "on_the_method": {"known_error": "In our tests on 27 semiconductors to which it gave under 1 eV, HSE06 missed the measured gap by 0.2 eV on average."}}, "run_times": {"this_property": ["HSE06 single point with band energies (6 atoms, 120 k-points, bands at 6 k-points): 17 s on 16 vCPUs (AMD EPYC).", "r²SCAN single point, 2 runs (6 atoms): 6 s (80 k-points) and 9 s (288 k-points) on 4 vCPUs (AMD EPYC).", "r²SCAN single point with band energies (6 atoms, 180 k-points, bands at 272 k-points): 7 s on 16 vCPUs (AMD EPYC).", "r²SCAN single point with band energies (6 atoms, 180 k-points, bands at 43 k-points): 10 s on 4 vCPUs (AMD EPYC).", "r²SCAN+SOC single point with band energies (6 atoms, 120 k-points, with a search for the band edges over many further k-points): 13 s on 16 vCPUs (AMD EPYC).", "Together these used 12 vCPU-minutes.", "Of these, the runs added for a study of the band edges with spin–orbit coupling (methods run: r²SCAN, r²SCAN+SOC) used 7.0 vCPU-minutes.", "A calculation may also rest on runs that weren't added for it."]}}